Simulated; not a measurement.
{"series": "Gases splitting across Si–CH₃ in hydrogenated amorphous silicon carbonitride (SiCN:H) with 39% H", "what_changes": "the gas", "about": "These values are gathered from the members' own records, and the series may have further members that aren't given here. A pair of members is compared in the methods that have both. The methods disagree on it if two put it in opposite orders, each by more than any stated margin, and it's otherwise too close to tell if one is within that margin. Signs are counted likewise. A percentage is null where the mean size is within the margin. Agreement between methods doesn't show that they're right.", "quantities": [{"quantity": "the lowest top over the free gas, in eV", "methods_and_checks": ["Plane-wave PAW DFT in VASP 6.6.1, at Γ, in periodic amorphous cells with no surface, which a learned potential quenched or annealed and DFT relaxed. The learned potential PET-MAD searched the bonds, and r²SCAN+rVV10 repeated a few. The other methods are single points at its structures. A molecule H–Y splits across a bond M–X, to give M–Y and X–H. It reacts, with no second one to help it, and energies have no zero-point term. A top is a path's highest saddle, and its barrier counts from the lowest minimum found before it, inside the film. A lowest value is among the few bonds that DFT repeated, and a typical one is a mean over about three near the potential's median. Energies over the free gas include the strain of making room in a cell of fixed volume, which a surface would spare, and which can outweigh the bonds' own energies in a dense film or for a large molecule. At a metal, Y usually ends among several cations, of which M is only one and needn't be the nearest, so a film's different bonds can give much the same products. In a silicate X may have no second Si, so that the reaction there cuts no bridge between two Si. These reactions missed our thin check against measurements: the lowest energies of reaction were about 1.1 eV (530%) too low, the measured ones lay between our lowest and typical ones, and one of three orders was wrong. In small molecules all four functionals put such tops about 0.2 eV (15%) under CCSD(T)'s, so their agreement doesn't bound the error. A typical value is also unsure by about 0.2 eV (11 to 27%), from the choice of bonds. In films with a metal, a harder search moved values by up to 0.4 eV (about half their size), and a large molecule's typical ones by far more."], "members": [{"member": "H₂", "r²SCAN+rVV10": 2.56, "r²SCAN": 2.66, "rev-vdW-DF2": 2.5, "PBE0-D3(BJ)": 2.56}, {"member": "NH₃", "r²SCAN+rVV10": 1.52, "r²SCAN": 1.77, "rev-vdW-DF2": 1.47, "PBE0-D3(BJ)": 1.57}, {"member": "H₂O", "r²SCAN+rVV10": 1.33, "r²SCAN": 1.53, "rev-vdW-DF2": 1.3, "PBE0-D3(BJ)": 1.47}, {"member": "CH₃OH", "r²SCAN+rVV10": 1.21, "r²SCAN": 1.58, "rev-vdW-DF2": 1.18, "PBE0-D3(BJ)": 1.31}, {"member": "HF", "r²SCAN+rVV10": 1.01, "r²SCAN": 1.16, "rev-vdW-DF2": 1.01, "PBE0-D3(BJ)": 1.18}, {"member": "H₂S", "note": "The path's stretches weren't all joined by saddles' own descents, so it may have a further hump.", "r²SCAN+rVV10": 1.3, "r²SCAN": 1.63, "rev-vdW-DF2": 1.25, "PBE0-D3(BJ)": 1.32}, {"member": "HCl", "note": "The path's stretches weren't all joined by saddles' own descents, so it may have a further hump.", "r²SCAN+rVV10": 0.57, "r²SCAN": 0.84, "rev-vdW-DF2": 0.58, "PBE0-D3(BJ)": 0.67}, {"member": "HBr", "note": "The path's stretches weren't all joined by saddles' own descents, so it may have a further hump.", "r²SCAN+rVV10": 0.42, "r²SCAN": 0.74, "rev-vdW-DF2": 0.43, "PBE0-D3(BJ)": 0.47}], "agreement": {"margin": 0.1, "all methods": {"on_each_member's_sign": {"agree": 8, "disagree": 0}, "on_each_pair's_order": {"agree": 23, "disagree": 0, "too_close_to_tell": 5}}, "r²SCAN against r²SCAN+rVV10": {"on_each_member's_sign": {"agree": 8, "disagree": 0}, "on_each_pair's_order": {"agree": 24, "disagree": 0, "too_close_to_tell": 4}, "mean_difference": 0.249, "mean_absolute_difference_as_percent_of_the_mean_size": 20.1, "mean_absolute_difference_in_changes_between_members_as_percent_of_their_mean_size": 15.3}, "rev-vdW-DF2 against r²SCAN+rVV10": {"on_each_member's_sign": {"agree": 8, "disagree": 0}, "on_each_pair's_order": {"agree": 26, "disagree": 0, "too_close_to_tell": 2}, "mean_difference": -0.025, "mean_absolute_difference_as_percent_of_the_mean_size": 2.4, "mean_absolute_difference_in_changes_between_members_as_percent_of_their_mean_size": 4.5}, "PBE0-D3(BJ) against r²SCAN+rVV10": {"on_each_member's_sign": {"agree": 8, "disagree": 0}, "on_each_pair's_order": {"agree": 25, "disagree": 0, "too_close_to_tell": 3}, "mean_difference": 0.0788, "mean_absolute_difference_as_percent_of_the_mean_size": 6.4, "mean_absolute_difference_in_changes_between_members_as_percent_of_their_mean_size": 9.6}}}, {"quantity": "the barrier at the bond with the lowest top, in eV", "methods_and_checks": ["Plane-wave PAW DFT in VASP 6.6.1, at Γ, in periodic amorphous cells with no surface, which a learned potential quenched or annealed and DFT relaxed. The learned potential PET-MAD searched the bonds, and r²SCAN+rVV10 repeated a few. The other methods are single points at its structures. A molecule H–Y splits across a bond M–X, to give M–Y and X–H. It reacts, with no second one to help it, and energies have no zero-point term. A top is a path's highest saddle, and its barrier counts from the lowest minimum found before it, inside the film. A lowest value is among the few bonds that DFT repeated, and a typical one is a mean over about three near the potential's median. Energies over the free gas include the strain of making room in a cell of fixed volume, which a surface would spare, and which can outweigh the bonds' own energies in a dense film or for a large molecule. At a metal, Y usually ends among several cations, of which M is only one and needn't be the nearest, so a film's different bonds can give much the same products. In a silicate X may have no second Si, so that the reaction there cuts no bridge between two Si. These reactions missed our thin check against measurements: the lowest energies of reaction were about 1.1 eV (530%) too low, the measured ones lay between our lowest and typical ones, and one of three orders was wrong. In small molecules all four functionals put such tops about 0.2 eV (15%) under CCSD(T)'s, so their agreement doesn't bound the error. A typical value is also unsure by about 0.2 eV (11 to 27%), from the choice of bonds. In films with a metal, a harder search moved values by up to 0.4 eV (about half their size), and a large molecule's typical ones by far more."], "members": [{"member": "H₂", "r²SCAN+rVV10": 2.65, "r²SCAN": 2.66, "rev-vdW-DF2": 2.6, "PBE0-D3(BJ)": 2.68}, {"member": "NH₃", "r²SCAN+rVV10": 1.81, "r²SCAN": 1.84, "rev-vdW-DF2": 1.7, "PBE0-D3(BJ)": 1.88}, {"member": "H₂O", "r²SCAN+rVV10": 1.91, "r²SCAN": 1.93, "rev-vdW-DF2": 1.82, "PBE0-D3(BJ)": 2.0}, {"member": "CH₃OH", "r²SCAN+rVV10": 1.7, "r²SCAN": 1.73, "rev-vdW-DF2": 1.61, "PBE0-D3(BJ)": 1.76}, {"member": "HF", "r²SCAN+rVV10": 1.79, "r²SCAN": 1.78, "rev-vdW-DF2": 1.7, "PBE0-D3(BJ)": 1.85}, {"member": "H₂S", "note": "The path's stretches weren't all joined by saddles' own descents, so it may have a further hump.", "r²SCAN+rVV10": 1.6, "r²SCAN": 1.61, "rev-vdW-DF2": 1.54, "PBE0-D3(BJ)": 1.67}, {"member": "HCl", "note": "The path's stretches weren't all joined by saddles' own descents, so it may have a further hump.", "r²SCAN+rVV10": 0.96, "r²SCAN": 0.96, "rev-vdW-DF2": 0.93, "PBE0-D3(BJ)": 1.06}, {"member": "HBr", "note": "The path's stretches weren't all joined by saddles' own descents, so it may have a further hump.", "r²SCAN+rVV10": 0.68, "r²SCAN": 0.69, "rev-vdW-DF2": 0.68, "PBE0-D3(BJ)": 0.77}], "agreement": {"margin": 0.1, "all methods": {"on_each_member's_sign": {"agree": 8, "disagree": 0}, "on_each_pair's_order": {"agree": 23, "disagree": 0, "too_close_to_tell": 5}}, "r²SCAN against r²SCAN+rVV10": {"on_each_member's_sign": {"agree": 8, "disagree": 0}, "on_each_pair's_order": {"agree": 24, "disagree": 0, "too_close_to_tell": 4}, "mean_difference": 0.0125, "mean_absolute_difference_as_percent_of_the_mean_size": 0.9, "mean_absolute_difference_in_changes_between_members_as_percent_of_their_mean_size": 2.4}, "rev-vdW-DF2 against r²SCAN+rVV10": {"on_each_member's_sign": {"agree": 8, "disagree": 0}, "on_each_pair's_order": {"agree": 23, "disagree": 0, "too_close_to_tell": 5}, "mean_difference": -0.065, "mean_absolute_difference_as_percent_of_the_mean_size": 4.0, "mean_absolute_difference_in_changes_between_members_as_percent_of_their_mean_size": 6.3}, "PBE0-D3(BJ) against r²SCAN+rVV10": {"on_each_member's_sign": {"agree": 8, "disagree": 0}, "on_each_pair's_order": {"agree": 24, "disagree": 0, "too_close_to_tell": 4}, "mean_difference": 0.0713, "mean_absolute_difference_as_percent_of_the_mean_size": 4.4, "mean_absolute_difference_in_changes_between_members_as_percent_of_their_mean_size": 3.8}}}, {"quantity": "the lowest energy of reaction, in eV", "methods_and_checks": ["Plane-wave PAW DFT in VASP 6.6.1, at Γ, in periodic amorphous cells with no surface, which a learned potential quenched or annealed and DFT relaxed. The learned potential PET-MAD searched the bonds, and r²SCAN+rVV10 repeated a few. The other methods are single points at its structures. A molecule H–Y splits across a bond M–X, to give M–Y and X–H. It reacts, with no second one to help it, and energies have no zero-point term. A top is a path's highest saddle, and its barrier counts from the lowest minimum found before it, inside the film. A lowest value is among the few bonds that DFT repeated, and a typical one is a mean over about three near the potential's median. Energies over the free gas include the strain of making room in a cell of fixed volume, which a surface would spare, and which can outweigh the bonds' own energies in a dense film or for a large molecule. At a metal, Y usually ends among several cations, of which M is only one and needn't be the nearest, so a film's different bonds can give much the same products. In a silicate X may have no second Si, so that the reaction there cuts no bridge between two Si. These reactions missed our thin check against measurements: the lowest energies of reaction were about 1.1 eV (530%) too low, the measured ones lay between our lowest and typical ones, and one of three orders was wrong. In small molecules all four functionals put such tops about 0.2 eV (15%) under CCSD(T)'s, so their agreement doesn't bound the error. A typical value is also unsure by about 0.2 eV (11 to 27%), from the choice of bonds. In films with a metal, a harder search moved values by up to 0.4 eV (about half their size), and a large molecule's typical ones by far more."], "members": [{"member": "H₂", "r²SCAN+rVV10": -0.62, "r²SCAN": -0.83, "rev-vdW-DF2": -0.63, "PBE0-D3(BJ)": -0.56}, {"member": "NH₃", "r²SCAN+rVV10": -1.02, "r²SCAN": -1.06, "rev-vdW-DF2": -0.94, "PBE0-D3(BJ)": -0.94}, {"member": "H₂O", "r²SCAN+rVV10": -1.75, "r²SCAN": -1.85, "rev-vdW-DF2": -1.67, "PBE0-D3(BJ)": -1.56}, {"member": "CH₃OH", "r²SCAN+rVV10": -1.56, "r²SCAN": -1.47, "rev-vdW-DF2": -1.46, "PBE0-D3(BJ)": -1.43}, {"member": "HF", "r²SCAN+rVV10": -2.21, "r²SCAN": -2.37, "rev-vdW-DF2": -2.09, "PBE0-D3(BJ)": -1.95}, {"member": "H₂S", "r²SCAN+rVV10": -1.04, "r²SCAN": -1.0, "rev-vdW-DF2": -1.03, "PBE0-D3(BJ)": -1.07}, {"member": "HCl", "r²SCAN+rVV10": -1.34, "r²SCAN": -1.35, "rev-vdW-DF2": -1.27, "PBE0-D3(BJ)": -1.3}, {"member": "HBr", "r²SCAN+rVV10": -1.37, "r²SCAN": -1.33, "rev-vdW-DF2": -1.31, "PBE0-D3(BJ)": -1.39}], "agreement": {"margin": 0.1, "all methods": {"on_each_member's_sign": {"agree": 8, "disagree": 0}, "on_each_pair's_order": {"agree": 25, "disagree": 0, "too_close_to_tell": 3}}, "r²SCAN against r²SCAN+rVV10": {"on_each_member's_sign": {"agree": 8, "disagree": 0}, "on_each_pair's_order": {"agree": 26, "disagree": 0, "too_close_to_tell": 2}, "mean_difference": -0.0438, "mean_absolute_difference_as_percent_of_the_mean_size": 6.3, "mean_absolute_difference_in_changes_between_members_as_percent_of_their_mean_size": 21.7}, "rev-vdW-DF2 against r²SCAN+rVV10": {"on_each_member's_sign": {"agree": 8, "disagree": 0}, "on_each_pair's_order": {"agree": 26, "disagree": 0, "too_close_to_tell": 2}, "mean_difference": 0.0638, "mean_absolute_difference_as_percent_of_the_mean_size": 4.9, "mean_absolute_difference_in_changes_between_members_as_percent_of_their_mean_size": 8.7}, "PBE0-D3(BJ) against r²SCAN+rVV10": {"on_each_member's_sign": {"agree": 8, "disagree": 0}, "on_each_pair's_order": {"agree": 25, "disagree": 0, "too_close_to_tell": 3}, "mean_difference": 0.0888, "mean_absolute_difference_as_percent_of_the_mean_size": 7.4, "mean_absolute_difference_in_changes_between_members_as_percent_of_their_mean_size": 20.6}}}, {"quantity": "a typical top over the free gas, in eV", "methods_and_checks": ["Plane-wave PAW DFT in VASP 6.6.1, at Γ, in periodic amorphous cells with no surface, which a learned potential quenched or annealed and DFT relaxed. The learned potential PET-MAD searched the bonds, and r²SCAN+rVV10 repeated a few. The other methods are single points at its structures. A molecule H–Y splits across a bond M–X, to give M–Y and X–H. It reacts, with no second one to help it, and energies have no zero-point term. A top is a path's highest saddle, and its barrier counts from the lowest minimum found before it, inside the film. A lowest value is among the few bonds that DFT repeated, and a typical one is a mean over about three near the potential's median. Energies over the free gas include the strain of making room in a cell of fixed volume, which a surface would spare, and which can outweigh the bonds' own energies in a dense film or for a large molecule. At a metal, Y usually ends among several cations, of which M is only one and needn't be the nearest, so a film's different bonds can give much the same products. In a silicate X may have no second Si, so that the reaction there cuts no bridge between two Si. These reactions missed our thin check against measurements: the lowest energies of reaction were about 1.1 eV (530%) too low, the measured ones lay between our lowest and typical ones, and one of three orders was wrong. In small molecules all four functionals put such tops about 0.2 eV (15%) under CCSD(T)'s, so their agreement doesn't bound the error. A typical value is also unsure by about 0.2 eV (11 to 27%), from the choice of bonds. In films with a metal, a harder search moved values by up to 0.4 eV (about half their size), and a large molecule's typical ones by far more."], "members": [{"member": "H₂", "note": "It's over 3 bonds.", "r²SCAN+rVV10": 2.81, "r²SCAN": 2.9, "rev-vdW-DF2": 2.79, "PBE0-D3(BJ)": 2.8}, {"member": "NH₃", "note": "It's over 3 bonds.", "r²SCAN+rVV10": 2.17, "r²SCAN": 2.43, "rev-vdW-DF2": 2.15, "PBE0-D3(BJ)": 2.17}, {"member": "H₂O", "note": "It's over 3 bonds.", "r²SCAN+rVV10": 1.78, "r²SCAN": 1.98, "rev-vdW-DF2": 1.75, "PBE0-D3(BJ)": 1.92}, {"member": "CH₃OH", "note": "It's over 3 bonds.", "r²SCAN+rVV10": 1.78, "r²SCAN": 2.14, "rev-vdW-DF2": 1.73, "PBE0-D3(BJ)": 1.93}, {"member": "HF", "note": "It's over 3 bonds.", "r²SCAN+rVV10": 1.41, "r²SCAN": 1.56, "rev-vdW-DF2": 1.43, "PBE0-D3(BJ)": 1.59}, {"member": "H₂S", "note": "It's over 3 bonds.", "r²SCAN+rVV10": 2.02, "r²SCAN": 2.35, "rev-vdW-DF2": 1.96, "PBE0-D3(BJ)": 1.97}, {"member": "HCl", "note": "It's over 3 bonds. The potential found a path of this reaction's own at only 12 of 20 random bonds. A doubt at one of them: The path's stretches weren't all joined by saddles' own descents, so it may have a further hump. A doubt at one of them: The path's stretches weren't all joined by saddles' own descents, so it may have a further hump. A doubt at one of them: The path's stretches weren't all joined by saddles' own descents, so it may have a further hump.", "r²SCAN+rVV10": 1.18, "r²SCAN": 1.46, "rev-vdW-DF2": 1.16, "PBE0-D3(BJ)": 1.26}, {"member": "HBr", "note": "It's over 3 bonds. A doubt at one of them: The path's stretches weren't all joined by saddles' own descents, so it may have a further hump.", "r²SCAN+rVV10": 0.98, "r²SCAN": 1.32, "rev-vdW-DF2": 0.95, "PBE0-D3(BJ)": 1.0}], "agreement": {"margin": 0.1, "all methods": {"on_each_member's_sign": {"agree": 8, "disagree": 0}, "on_each_pair's_order": {"agree": 23, "disagree": 0, "too_close_to_tell": 5}}, "r²SCAN against r²SCAN+rVV10": {"on_each_member's_sign": {"agree": 8, "disagree": 0}, "on_each_pair's_order": {"agree": 25, "disagree": 0, "too_close_to_tell": 3}, "mean_difference": 0.251, "mean_absolute_difference_as_percent_of_the_mean_size": 14.2, "mean_absolute_difference_in_changes_between_members_as_percent_of_their_mean_size": 16.6}, "rev-vdW-DF2 against r²SCAN+rVV10": {"on_each_member's_sign": {"agree": 8, "disagree": 0}, "on_each_pair's_order": {"agree": 27, "disagree": 0, "too_close_to_tell": 1}, "mean_difference": -0.0263, "mean_absolute_difference_as_percent_of_the_mean_size": 1.8, "mean_absolute_difference_in_changes_between_members_as_percent_of_their_mean_size": 3.8}, "PBE0-D3(BJ) against r²SCAN+rVV10": {"on_each_member's_sign": {"agree": 8, "disagree": 0}, "on_each_pair's_order": {"agree": 25, "disagree": 0, "too_close_to_tell": 3}, "mean_difference": 0.0637, "mean_absolute_difference_as_percent_of_the_mean_size": 4.5, "mean_absolute_difference_in_changes_between_members_as_percent_of_their_mean_size": 14.8}}}, {"quantity": "a typical barrier, in eV", "methods_and_checks": ["Plane-wave PAW DFT in VASP 6.6.1, at Γ, in periodic amorphous cells with no surface, which a learned potential quenched or annealed and DFT relaxed. The learned potential PET-MAD searched the bonds, and r²SCAN+rVV10 repeated a few. The other methods are single points at its structures. A molecule H–Y splits across a bond M–X, to give M–Y and X–H. It reacts, with no second one to help it, and energies have no zero-point term. A top is a path's highest saddle, and its barrier counts from the lowest minimum found before it, inside the film. A lowest value is among the few bonds that DFT repeated, and a typical one is a mean over about three near the potential's median. Energies over the free gas include the strain of making room in a cell of fixed volume, which a surface would spare, and which can outweigh the bonds' own energies in a dense film or for a large molecule. At a metal, Y usually ends among several cations, of which M is only one and needn't be the nearest, so a film's different bonds can give much the same products. In a silicate X may have no second Si, so that the reaction there cuts no bridge between two Si. These reactions missed our thin check against measurements: the lowest energies of reaction were about 1.1 eV (530%) too low, the measured ones lay between our lowest and typical ones, and one of three orders was wrong. In small molecules all four functionals put such tops about 0.2 eV (15%) under CCSD(T)'s, so their agreement doesn't bound the error. A typical value is also unsure by about 0.2 eV (11 to 27%), from the choice of bonds. In films with a metal, a harder search moved values by up to 0.4 eV (about half their size), and a large molecule's typical ones by far more."], "members": [{"member": "H₂", "note": "It's over 3 bonds.", "r²SCAN+rVV10": 2.93, "r²SCAN": 2.93, "rev-vdW-DF2": 2.92, "PBE0-D3(BJ)": 2.94}, {"member": "NH₃", "note": "It's over 3 bonds.", "r²SCAN+rVV10": 1.34, "r²SCAN": 1.34, "rev-vdW-DF2": 1.21, "PBE0-D3(BJ)": 1.4}, {"member": "H₂O", "note": "It's over 3 bonds.", "r²SCAN+rVV10": 2.36, "r²SCAN": 2.37, "rev-vdW-DF2": 2.26, "PBE0-D3(BJ)": 2.45}, {"member": "CH₃OH", "note": "It's over 3 bonds.", "r²SCAN+rVV10": 2.41, "r²SCAN": 2.44, "rev-vdW-DF2": 2.31, "PBE0-D3(BJ)": 2.53}, {"member": "HF", "note": "It's over 3 bonds.", "r²SCAN+rVV10": 1.86, "r²SCAN": 1.87, "rev-vdW-DF2": 1.8, "PBE0-D3(BJ)": 1.96}, {"member": "H₂S", "note": "It's over 3 bonds.", "r²SCAN+rVV10": 2.35, "r²SCAN": 2.38, "rev-vdW-DF2": 2.26, "PBE0-D3(BJ)": 2.36}, {"member": "HCl", "note": "It's over 3 bonds. The potential found a path of this reaction's own at only 12 of 20 random bonds. A doubt at one of them: The path's stretches weren't all joined by saddles' own descents, so it may have a further hump. A doubt at one of them: The path's stretches weren't all joined by saddles' own descents, so it may have a further hump. A doubt at one of them: The path's stretches weren't all joined by saddles' own descents, so it may have a further hump.", "r²SCAN+rVV10": 1.69, "r²SCAN": 1.7, "rev-vdW-DF2": 1.64, "PBE0-D3(BJ)": 1.79}, {"member": "HBr", "note": "It's over 3 bonds. A doubt at one of them: The path's stretches weren't all joined by saddles' own descents, so it may have a further hump.", "r²SCAN+rVV10": 1.18, "r²SCAN": 1.19, "rev-vdW-DF2": 1.11, "PBE0-D3(BJ)": 1.26}], "agreement": {"margin": 0.1, "all methods": {"on_each_member's_sign": {"agree": 8, "disagree": 0}, "on_each_pair's_order": {"agree": 24, "disagree": 0, "too_close_to_tell": 4}}, "r²SCAN against r²SCAN+rVV10": {"on_each_member's_sign": {"agree": 8, "disagree": 0}, "on_each_pair's_order": {"agree": 25, "disagree": 0, "too_close_to_tell": 3}, "mean_difference": 0.0125, "mean_absolute_difference_as_percent_of_the_mean_size": 0.6, "mean_absolute_difference_in_changes_between_members_as_percent_of_their_mean_size": 1.8}, "rev-vdW-DF2 against r²SCAN+rVV10": {"on_each_member's_sign": {"agree": 8, "disagree": 0}, "on_each_pair's_order": {"agree": 24, "disagree": 0, "too_close_to_tell": 4}, "mean_difference": -0.0763, "mean_absolute_difference_as_percent_of_the_mean_size": 3.8, "mean_absolute_difference_in_changes_between_members_as_percent_of_their_mean_size": 6.1}, "PBE0-D3(BJ) against r²SCAN+rVV10": {"on_each_member's_sign": {"agree": 8, "disagree": 0}, "on_each_pair's_order": {"agree": 25, "disagree": 0, "too_close_to_tell": 3}, "mean_difference": 0.0712, "mean_absolute_difference_as_percent_of_the_mean_size": 3.5, "mean_absolute_difference_in_changes_between_members_as_percent_of_their_mean_size": 6.7}}}, {"quantity": "a typical energy of reaction, in eV", "methods_and_checks": ["Plane-wave PAW DFT in VASP 6.6.1, at Γ, in periodic amorphous cells with no surface, which a learned potential quenched or annealed and DFT relaxed. The learned potential PET-MAD searched the bonds, and r²SCAN+rVV10 repeated a few. The other methods are single points at its structures. A molecule H–Y splits across a bond M–X, to give M–Y and X–H. It reacts, with no second one to help it, and energies have no zero-point term. A top is a path's highest saddle, and its barrier counts from the lowest minimum found before it, inside the film. A lowest value is among the few bonds that DFT repeated, and a typical one is a mean over about three near the potential's median. Energies over the free gas include the strain of making room in a cell of fixed volume, which a surface would spare, and which can outweigh the bonds' own energies in a dense film or for a large molecule. At a metal, Y usually ends among several cations, of which M is only one and needn't be the nearest, so a film's different bonds can give much the same products. In a silicate X may have no second Si, so that the reaction there cuts no bridge between two Si. These reactions missed our thin check against measurements: the lowest energies of reaction were about 1.1 eV (530%) too low, the measured ones lay between our lowest and typical ones, and one of three orders was wrong. In small molecules all four functionals put such tops about 0.2 eV (15%) under CCSD(T)'s, so their agreement doesn't bound the error. A typical value is also unsure by about 0.2 eV (11 to 27%), from the choice of bonds. In films with a metal, a harder search moved values by up to 0.4 eV (about half their size), and a large molecule's typical ones by far more."], "members": [{"member": "H₂", "note": "It's over 3 bonds.", "r²SCAN+rVV10": -0.21, "r²SCAN": -0.38, "rev-vdW-DF2": -0.19, "PBE0-D3(BJ)": -0.21}, {"member": "NH₃", "note": "It's over 3 bonds.", "r²SCAN+rVV10": -0.76, "r²SCAN": -0.81, "rev-vdW-DF2": -0.7, "PBE0-D3(BJ)": -0.69}, {"member": "H₂O", "note": "It's over 3 bonds.", "r²SCAN+rVV10": -1.22, "r²SCAN": -1.31, "rev-vdW-DF2": -1.12, "PBE0-D3(BJ)": -1.09}, {"member": "CH₃OH", "note": "It's over 3 bonds.", "r²SCAN+rVV10": -1.35, "r²SCAN": -1.28, "rev-vdW-DF2": -1.27, "PBE0-D3(BJ)": -1.23}, {"member": "HF", "note": "It's over 3 bonds.", "r²SCAN+rVV10": -1.69, "r²SCAN": -1.82, "rev-vdW-DF2": -1.54, "PBE0-D3(BJ)": -1.5}, {"member": "H₂S", "note": "It's over 3 bonds.", "r²SCAN+rVV10": -0.84, "r²SCAN": -0.8, "rev-vdW-DF2": -0.82, "PBE0-D3(BJ)": -0.88}, {"member": "HCl", "note": "It's over 3 bonds. The potential found a path of this reaction's own at only 12 of 20 random bonds.", "r²SCAN+rVV10": -1.28, "r²SCAN": -1.29, "rev-vdW-DF2": -1.23, "PBE0-D3(BJ)": -1.24}, {"member": "HBr", "note": "It's over 3 bonds.", "r²SCAN+rVV10": -1.23, "r²SCAN": -1.19, "rev-vdW-DF2": -1.19, "PBE0-D3(BJ)": -1.24}], "agreement": {"margin": 0.1, "all methods": {"on_each_member's_sign": {"agree": 8, "disagree": 0}, "on_each_pair's_order": {"agree": 21, "disagree": 1, "too_close_to_tell": 6}}, "r²SCAN against r²SCAN+rVV10": {"on_each_member's_sign": {"agree": 8, "disagree": 0}, "on_each_pair's_order": {"agree": 21, "disagree": 0, "too_close_to_tell": 7}, "mean_difference": -0.0375, "mean_absolute_difference_as_percent_of_the_mean_size": 7.0, "mean_absolute_difference_in_changes_between_members_as_percent_of_their_mean_size": 20.2}, "rev-vdW-DF2 against r²SCAN+rVV10": {"on_each_member's_sign": {"agree": 8, "disagree": 0}, "on_each_pair's_order": {"agree": 22, "disagree": 0, "too_close_to_tell": 6}, "mean_difference": 0.065, "mean_absolute_difference_as_percent_of_the_mean_size": 6.1, "mean_absolute_difference_in_changes_between_members_as_percent_of_their_mean_size": 9.8}, "PBE0-D3(BJ) against r²SCAN+rVV10": {"on_each_member's_sign": {"agree": 8, "disagree": 0}, "on_each_pair's_order": {"agree": 22, "disagree": 0, "too_close_to_tell": 6}, "mean_difference": 0.0625, "mean_absolute_difference_as_percent_of_the_mean_size": 7.0, "mean_absolute_difference_in_changes_between_members_as_percent_of_their_mean_size": 18.4}}}]}